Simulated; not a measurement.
{"material": "amorphous SiO₂/largely crystalline HfO₂ with an oxide layer of 75% V and 25% Sn", "family": "dipole layers between amorphous silica and largely crystalline hafnia", "design": {"dopant": "Sn", "codopant": "V", "share": 75}, "added_cations_1e14_per_cm2": {"Sn": 1.81, "V": 5.44}, "method": "Learned potentials made this structure. NEP89 quenched the two films, and PET-MAD relaxed them, and then, with every mass set to 25 u, melted the middle of the stack at 5000 K, held it at 3200 K for 4.5 ps, cooled it to 1400 K in 9 ps and then to 100 K, and relaxed it. r²SCAN at 500 eV (PAW, Γ point, dipole correction) then relaxed it for up to 12 steps, towards 0.12 eV/Å. Atoms tagged 0 stayed where the potentials put them, and those tagged 2 moved as one body. The undoped stacks' and crystalline oxides' values were calculated beforehand in the DFT code, with the same PAW files. A threshold shift is the vacuum step of a blank, which is the same stack with a layer of HfO₂, less this stack's.", "check_against_measurements": "This method missed its check: for six elements, differences between mean shifts were 0.32 V off, where 0.25 was allowed and predicting no change gives 0.44. That supports a large change's direction, and not its size. The other quantities are unchecked. No measured shift was compared for Sn. No measured shift was compared for V.", "limits": "There is no silicon channel, gate metal or fixed charge, and the layer was put at the interface by hand. The potentials have no explicit long-range electrostatics. PET-MAD's energies favour large dipoles more than r²SCAN's do, so it probably exaggerates differences between layers. The slab's free faces can set its gap. The melt's height is fixed by an assumed volume for each oxide, which the added thickness mostly repeats.", "note": "This is one small glass. Its step scatters from glass to glass by 0.6 to 1.2 V, depending on the layer, so only the mean of many is a prediction. A state's shares are as the DFT code divides it among the atoms, and another division would give other shares.", "zero_of_the_shifts": "The blank only adds HfO₂ to HfO₂, which should shift nothing, yet its vacuum step lies 0.26 ± 0.05 V from that of the stack with no layer, for an unknown cause. So the zero of these shifts is unsure by about that much, and those from the blank were mostly more negative than the measured ones. This layer's mean shift is negative from the blank and positive from the stack with no layer, so the calculation doesn't show which way it moves a threshold.", "threshold_shift_of_all_cells_V": {"mean": -0.144, "standard_error": 0.078, "cells": 119, "mean_from_the_stack_with_no_layer": 0.134}, "r2SCAN": {"vacuum_step_hafnia_less_silica_eV": -1.463, "slab_gap_eV": 2.193, "highest_filled_state_shares": {"Si": 0.0, "O": 0.96, "Hf": 0.04, "Sn": 0.0, "V": 0.0}, "lowest_empty_state_shares": {"Si": 0.01, "O": 0.35, "Hf": 0.01, "Sn": 0.21, "V": 0.41}, "threshold_shift_V": -0.01, "largest_force_left_eV_per_angstrom": 0.565, "dopants": {"Sn": {"effective_coordination_number": 5.03, "oxygen_bond_angstrom": 2.033, "share_of_its_oxygens_on_Si": 0.09, "share_of_its_oxygens_on_Hf": 0.55}, "V": {"effective_coordination_number": 3.69, "oxygen_bond_angstrom": 1.714, "share_of_its_oxygens_on_Si": 0.05, "share_of_its_oxygens_on_Hf": 0.48}}, "Si_O_Si_bridges": 47, "oxygens_on_one_Si": 2, "O_O_bonds": 0}, "structure_from_the_learned_potentials": {"cell_angstrom": [10.5, 10.5, 30.0], "elements": "Si Si O O O O O Si O O Si O O O Si O O O Si O O Si Si O O O O Si O O O O Si O Si O Si O Si O O O O O Si O Si Si Si O O Si Si O O O O O O Si O O O O O Si O Si Si O Si O O O O Hf O Hf Hf Hf O O O O O O Hf Hf Hf O O O Hf Hf Hf O O O O O Hf O O O O Hf Hf O O Hf O Hf O O O Hf Hf O O O Hf Hf O O Hf O Hf Hf O Hf O Hf O O O O O O O O O O O O O O O O O O Sn O Sn O O V O O V O O V O O O O O V O V V", "tags": "000111010100000011001001000110110001111011011111100000000101101100010110222122122112112112122112112122221111222212121212121111222122111111112222111111111111111111111111111", "positions_angstrom": [[7.484, 8.54, 6.281], [7.099, 0.85, 6.27], [1.597, 6.34, 5.939], [5.424, 0.326, 11.948], [5.42, 4.122, 12.339], [8.263, 0.108, 11.608], [4.735, 9.194, 8.948], [1.84, 8.91, 11.694], [6.748, 2.186, 5.403], [0.299, 0.951, 11.129], [2.865, 2.581, 6.406], [6.34, 3.605, 7.514], [8.898, 7.745, 6.328], [1.711, 3.65, 5.969], [1.023, 4.974, 6.58], [5.766, 0.5, 7.169], [3.003, 4.925, 12.537], [8.428, 5.174, 12.619], [5.43, 6.338, 6.044], [4.28, 2.982, 5.766], [6.793, 2.37, 11.02], [6.027, 9.98, 8.42], [9.657, 0.68, 8.1], [9.824, 5.4, 10.197], [5.428, 6.012, 7.66], [2.886, 7.628, 7.896], [1.308, 4.886, 8.182], [3.988, 3.724, 13.039], [1.793, 6.103, 10.377], [9.919, 5.189, 6.388], [6.688, 0.24, 9.63], [0.482, 5.425, 12.559], [6.574, 5.019, 8.296], [10.076, 2.051, 8.894], [5.82, 3.424, 5.973], [1.734, 2.965, 10.203], [6.803, 0.748, 11.146], [3.576, 2.199, 12.547], [1.896, 5.982, 12.02], [6.456, 7.503, 5.615], [3.542, 1.042, 10.224], [7.252, 6.305, 17.244], [7.07, 8.876, 7.829], [2.141, 7.525, 12.494], [5.824, 3.67, 10.841], [6.555, 4.774, 9.892], [9.697, 4.831, 11.736], [3.825, 0.764, 11.823], [9.742, 10.244, 10.934], [3.097, 2.569, 8.005], [2.08, 8.963, 5.809], [1.762, 10.338, 6.64], [2.645, 7.499, 6.291], [8.332, 1.097, 7.289], [2.472, 10.2, 8.084], [7.482, 9.965, 5.469], [10.321, 6.966, 8.339], [2.42, 8.73, 10.202], [4.007, 6.961, 5.602], [0.597, 5.866, 9.306], [2.731, 10.149, 12.297], [2.395, 1.121, 5.885], [9.512, 10.071, 9.307], [4.411, 3.446, 10.049], [0.201, 0.15, 6.969], [9.241, 6.435, 7.218], [7.943, 5.784, 7.909], [0.236, 2.367, 10.374], [3.154, 8.936, 8.817], [0.176, 9.06, 11.599], [3.179, 2.507, 9.606], [5.884, 4.93, 5.317], [5.567, 4.249, 22.667], [5.569, 7.749, 22.66], [8.094, 0.756, 22.861], [0.272, 7.716, 20.474], [8.091, 7.754, 22.858], [4.31, 0.749, 24.244], [5.355, 0.695, 20.548], [9.56, 4.252, 24.256], [2.84, 7.746, 22.851], [7.197, 7.858, 19.231], [9.47, 5.968, 20.721], [0.32, 0.762, 22.663], [9.94, 7.155, 18.593], [1.459, 5.907, 21.051], [4.312, 4.247, 24.25], [7.944, 2.528, 19.359], [2.698, 9.664, 19.089], [5.6, 2.501, 24.624], [8.006, 2.558, 17.193], [0.316, 4.249, 22.673], [9.56, 7.752, 24.245], [8.09, 5.99, 19.221], [0.163, 4.266, 20.542], [3.161, 2.495, 24.679], [1.431, 9.652, 20.97], [9.5, 9.374, 20.238], [0.352, 9.504, 24.607], [6.781, 0.82, 19.074], [1.728, 9.5, 23.14], [0.318, 7.748, 22.662], [2.844, 0.752, 22.854], [3.161, 9.497, 24.665], [6.789, 6.024, 20.998], [0.099, 0.775, 20.534], [5.37, 4.309, 20.559], [6.905, 4.295, 19.213], [8.41, 6.007, 24.677], [9.564, 0.753, 24.247], [5.571, 0.759, 22.665], [1.724, 2.499, 23.153], [3.153, 2.462, 17.151], [5.6, 9.5, 24.611], [9.374, 4.242, 18.627], [6.976, 6.002, 23.149], [2.881, 2.586, 19.253], [8.092, 4.252, 22.87], [4.095, 3.613, 14.626], [3.162, 6.002, 24.675], [5.539, 7.755, 20.539], [6.979, 9.504, 23.148], [1.488, 2.417, 20.987], [1.861, 7.939, 15.571], [8.033, 9.737, 18.728], [6.728, 2.466, 21.037], [4.309, 7.747, 24.239], [1.724, 5.996, 23.152], [8.413, 9.503, 24.676], [0.134, 0.41, 17.157], [0.35, 6.004, 24.624], [6.976, 2.503, 23.155], [4.242, 6.073, 20.803], [3.928, 0.814, 19.115], [6.664, 9.554, 21.073], [9.021, 4.434, 15.526], [5.55, 3.489, 16.879], [3.967, 9.532, 14.671], [10.055, 6.909, 15.934], [1.555, 4.209, 19.139], [8.412, 2.502, 24.683], [5.6, 6.001, 24.616], [0.352, 2.499, 24.626], [2.84, 4.248, 22.867], [4.258, 2.566, 20.792], [4.055, 4.292, 18.978], [1.427, 0.158, 15.591], [9.862, 3.243, 11.397], [6.668, 9.669, 14.567], [5.294, 1.005, 15.865], [2.866, 5.905, 19.231], [4.23, 9.301, 20.448], [8.266, 6.115, 14.538], [1.006, 9.113, 17.714], [1.386, 0.863, 18.874], [5.519, 9.779, 15.632], [6.391, 9.242, 17.284], [5.312, 7.565, 15.826], [2.609, 9.391, 15.758], [3.531, 9.447, 17.23], [0.088, 2.427, 16.638], [5.978, 7.466, 17.315], [1.752, 6.143, 17.426], [2.099, 7.728, 19.524], [9.01, 9.824, 17.026], [9.35, 0.984, 18.886], [9.435, 2.594, 20.768], [4.484, 2.624, 16.107], [4.751, 7.112, 18.557], [9.322, 3.52, 16.9], [0.595, 7.341, 17.117]]}, "structure_after_r2SCAN": {"cell_angstrom": [10.5, 10.5, 30.0], "elements": "Si Si O O O O O Si O O Si O O O Si O O O Si O O Si Si O O O O Si O O O O Si O Si O Si O Si O O O O O Si O Si Si Si O O Si Si O O O O O O Si O O O O O Si O Si Si O Si O O O O Hf O Hf Hf Hf O O O O O O Hf Hf Hf O O O Hf Hf Hf O O O O O Hf O O O O Hf Hf O O Hf O Hf O O O Hf Hf O O O Hf Hf O O Hf O Hf Hf O Hf O Hf O O O O O O O O O O O O O O O O O O Sn O Sn O O V O O V O O V O O O O O V O V V", "tags": "000111010100000011001001000110110001111011011111100000000101101100010110222122122112112112122112112122221111222212121212121111222122111111112222111111111111111111111111111", "positions_angstrom": [[7.484, 8.54, 6.281], [7.099, 0.85, 6.27], [1.597, 6.34, 5.939], [5.44, 0.343, 11.931], [5.473, 4.142, 12.281], [8.27, 0.103, 11.604], [4.735, 9.194, 8.948], [1.856, 8.926, 11.683], [6.748, 2.186, 5.403], [0.27, 0.989, 11.16], [2.865, 2.581, 6.406], [6.34, 3.605, 7.514], [8.898, 7.745, 6.328], [1.711, 3.65, 5.969], [1.023, 4.974, 6.58], [5.766, 0.5, 7.169], [3.052, 4.916, 12.572], [8.574, 5.291, 12.801], [5.43, 6.338, 6.044], [4.28, 2.982, 5.766], [6.822, 2.366, 11.001], [6.027, 9.98, 8.42], [9.657, 0.68, 8.1], [9.829, 5.51, 10.247], [5.428, 6.012, 7.66], [2.886, 7.628, 7.896], [1.308, 4.886, 8.182], [4.07, 3.711, 12.99], [1.822, 6.058, 10.389], [9.919, 5.189, 6.388], [6.7, 0.255, 9.613], [0.549, 5.41, 12.567], [6.574, 5.019, 8.296], [10.076, 2.051, 8.894], [5.82, 3.424, 5.973], [1.735, 2.97, 10.218], [6.822, 0.742, 11.124], [3.6, 2.208, 12.503], [1.974, 5.984, 12.021], [6.456, 7.503, 5.615], [3.536, 1.037, 10.2], [8.091, 5.816, 16.386], [7.07, 8.876, 7.829], [2.16, 7.533, 12.483], [5.847, 3.651, 10.793], [6.584, 4.769, 9.886], [9.762, 4.87, 11.726], [3.848, 0.767, 11.784], [9.748, 10.253, 10.937], [3.097, 2.569, 8.005], [2.08, 8.963, 5.809], [1.762, 10.338, 6.64], [2.645, 7.499, 6.291], [8.332, 1.097, 7.289], [2.472, 10.2, 8.084], [7.482, 9.965, 5.469], [10.321, 6.966, 8.339], [2.414, 8.712, 10.198], [4.007, 6.961, 5.602], [0.618, 5.887, 9.297], [2.772, 10.146, 12.287], [2.395, 1.121, 5.885], [9.537, 10.076, 9.316], [4.421, 3.433, 10.038], [0.201, 0.15, 6.969], [9.241, 6.435, 7.218], [7.943, 5.784, 7.909], [0.231, 2.38, 10.364], [3.154, 8.936, 8.817], [0.204, 9.088, 11.612], [3.174, 2.507, 9.593], [5.884, 4.93, 5.317], [6.357, 3.65, 22.177], [6.36, 7.151, 22.171], [8.885, 0.157, 22.372], [1.066, 7.129, 20.01], [8.882, 7.155, 22.368], [5.101, 0.15, 23.755], [6.105, 0.097, 20.077], [10.351, 3.653, 23.766], [3.631, 7.147, 22.362], [7.943, 7.178, 18.602], [10.239, 5.355, 20.215], [1.11, 0.163, 22.173], [10.734, 6.542, 18.078], [2.243, 5.312, 20.551], [5.102, 3.648, 23.76], [8.68, 1.907, 18.881], [3.468, 9.07, 18.611], [6.391, 1.902, 24.134], [8.758, 1.904, 16.704], [1.106, 3.651, 22.184], [10.351, 7.154, 23.755], [8.89, 5.375, 18.748], [0.93, 3.644, 20.093], [3.951, 1.896, 24.189], [2.201, 9.03, 20.462], [10.264, 8.736, 19.765], [1.142, 8.905, 24.118], [7.484, 0.242, 18.58], [2.519, 8.901, 22.65], [1.109, 7.149, 22.173], [3.635, 0.154, 22.364], [3.952, 8.898, 24.176], [7.59, 5.438, 20.489], [0.844, 0.159, 20.073], [6.164, 3.712, 20.087], [7.683, 3.712, 18.692], [9.201, 5.409, 24.188], [10.354, 0.155, 23.758], [6.362, 0.161, 22.175], [2.515, 1.901, 22.663], [3.807, 1.91, 16.783], [6.39, 8.902, 24.122], [10.147, 3.64, 18.066], [7.767, 5.403, 22.66], [3.622, 1.986, 18.85], [8.882, 3.654, 22.38], [4.317, 3.512, 14.553], [3.952, 5.404, 24.186], [6.318, 7.136, 20.039], [7.77, 8.905, 22.658], [2.239, 1.812, 20.499], [2.629, 7.257, 15.179], [8.718, 9.119, 18.349], [7.498, 1.884, 20.539], [5.1, 7.148, 23.75], [2.514, 5.398, 22.662], [9.204, 8.904, 24.186], [0.795, -0.26, 16.736], [1.141, 5.405, 24.134], [7.767, 1.905, 22.665], [5.04, 5.507, 20.316], [4.649, 0.217, 18.684], [7.483, 8.937, 20.502], [9.826, 3.733, 15.008], [6.207, 3.035, 16.411], [4.561, 9.02, 14.184], [10.725, 6.473, 15.372], [2.29, 3.613, 18.663], [9.203, 1.903, 24.194], [6.39, 5.402, 24.127], [1.143, 1.9, 24.137], [3.631, 3.65, 22.377], [5.042, 1.971, 20.334], [4.798, 3.703, 18.561], [2.002, -0.509, 15.102], [9.839, 3.3, 11.371], [7.219, 9.233, 14.165], [5.801, 0.653, 15.267], [3.599, 5.277, 18.835], [5.021, 8.677, 19.927], [9.14, 5.528, 14.671], [1.771, 8.47, 17.233], [2.097, 0.219, 18.405], [6.049, 9.434, 15.195], [6.961, 8.712, 16.782], [5.866, 6.939, 15.307], [3.241, 8.803, 15.287], [4.274, 8.974, 16.694], [0.847, 1.754, 16.221], [6.622, 6.968, 16.717], [2.444, 5.525, 16.955], [2.874, 7.113, 19.001], [9.688, 9.131, 16.636], [10.048, 0.341, 18.455], [10.191, 2.005, 20.262], [5.026, 2.281, 15.674], [5.515, 6.512, 17.993], [10.094, 2.83, 16.446], [1.369, 6.742, 16.644]]}, "run_times": ["melt and quench of 2 cells with the learned potential PET-MAD, 64 runs (171 atoms): 2,137 to 6,844 s each on 4 vCPUs (AMD EPYC, Intel Xeon).", "r²SCAN relaxation, 128 runs (171 atoms): 112 to 1,856 s each on 16 vCPUs (AMD EPYC, Intel Xeon).", "HSE06 single point, 4 runs (171 atoms): 634 to 1,281 s each on 16 vCPUs (AMD EPYC, Intel Xeon)."]}